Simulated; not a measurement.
{"formula": "Sr2Ir4SnGe3", "space_group": "P-4m2", "property": "relaxed structure and formation energy", "method": {"name": "r²SCAN", "program": "our DFT code", "known_error": "On alloys and other crystals with few anions or none in our tests, it missed measured formation enthalpies by 0.05 eV per atom and volumes by 1.5% on average. Its competing phases and elements may have used any of our builds. Put on one zero, their energies agreed within 0.13 meV per atom in nine of ten, but about one magnetic run in fifty ended in another state."}, "notes": ["A learned potential took the relaxation's first steps, and DFT finished it. No distortion of lower symmetry was looked for, except any that an order of spins or orbitals brings, so the crystal may be unstable against one.", "The values with spin–orbit coupling rest on a further run, with no atom moved. All the others leave it out. In our tests on six compounds, our DFT code and VASP differed by 0.01 eV per atom on average in the coupling's effect on the formation energy.", "The hull is built from a list of measured and predicted phases of these elements, in the same method. Most of those were relaxed by a learned potential and then loosely by DFT, which in a few left the potential's cell as it was.", "In our tests the cohesive energies of 22 transition metals missed by 0.4 eV per atom on average, and a compound carries its elements' errors in proportion.", "The states at the Fermi level are averaged over about 0.1 eV.", "A label such as Ir1 counts that element's sites, in the structure's order.", "The formation energy is relative to fcc Sr (ferromagnetic in r²SCAN, unlike the real metal; the moments lower that metal by about 8 meV per Sr atom), fcc Ir, grey Sn and diamond Ge.", "Our list of phases has no other structure of this formula, so none was compared.", "r²SCAN puts grey tin, the reference for Sn, about 0.1 eV per atom too far below white tin, the metal (against the real difference in Mehl et al., arXiv:2010.07168). So a metal's formation energy can be about 0.1 eV too high for each Sn atom, as our fit to measured intermetallics also finds, with a wide scatter. That changes its energy above the hull only where elemental Sn is a competing phase."], "structure": {"cell": {"a": 4.317, "c": 10.49}, "sites": [["Sr", "2g", 0, 0.5, 0.243], ["Ir", "1a", 0, 0, 0], ["Ir", "1b", 0.5, 0.5, 0], ["Ir", "2g", 0, 0.5, 0.6379], ["Sn", "1c", 0.5, 0.5, 0.5], ["Ge", "1d", 0, 0, 0.5], ["Ge", "2g", 0, 0.5, 0.8777]], "relaxed_in": "r²SCAN", "before_relaxation": {"source": "a calculated one from the Alexandria database", "space_group": "P-4m2", "cell": {"a": 4.356, "c": 10.572}, "sites": [["Sr", "2g", 0, 0.5, 0.2433], ["Ir", "1a", 0, 0, 0], ["Ir", "1b", 0.5, 0.5, 0], ["Ir", "2g", 0, 0.5, 0.638], ["Sn", "1c", 0.5, 0.5, 0.5], ["Ge", "1d", 0, 0, 0.5], ["Ge", "2g", 0, 0.5, 0.8769]]}}, "values": {"formation_energy_eV_per_atom": -0.614, "energy_above_hull_meV_per_atom": 58, "cohesive_energy_eV_per_atom": 5.31, "band_gap_eV": 0.0, "states_at_fermi_level_per_eV_per_atom": 0.42, "unenhanced_sommerfeld_coefficient_mJ_per_K2_per_mol_of_atoms": 0.99, "density_g_per_cm3": 10.88, "volume_Å3_per_atom": 19.55, "magnetic_order": "none", "formation_energy_with_spin_orbit_eV_per_atom": -0.594, "band_gap_with_spin_orbit_eV": 0.0, "states_at_fermi_level_with_spin_orbit_per_eV_per_atom": 0.43, "dimensions_of_bonding": 3, "is_polar": false, "nearest_neighbours_Å": {"Ir–Ge": 2.51, "Ir–Sn": 2.6, "Sr–Ir": 3.3}, "neighbours": {"Sr": "8 Ir (4 at 3.30 and 4 at 3.34 Å), 6 Ge (4 at 3.30 and 2 at 3.45 Å) and 2 Sn at 3.45 Å [1 more Ge at 3.83 Å]", "Ir1 and Ir2": "4 Ge at 2.51 Å, 4 Ir at 3.05 Å and 4 Sr at 3.34 Å", "Ir3": "3 Ge (1 at 2.52 and 2 at 2.60 Å), 2 Sn at 2.60 Å and 4 Sr at 3.30 Å", "Sn": "4 Ir at 2.60 Å, 4 Ge at 3.05 Å and 4 Sr at 3.45 Å [distorted cuboctahedron]", "Ge1": "4 Ir at 2.60 Å, 4 Sn at 3.05 Å and 4 Sr at 3.45 Å [distorted cuboctahedron]", "Ge2": "5 Ir (4 at 2.51 and 1 at 2.52 Å) and 4 Sr at 3.30 Å [1 more Sr at 3.83 Å]"}, "shortest_distances_of_other_pairs_Å": {"Ge–Ge": 3.99}, "lowest_mixture_of_other_formulas": [{"formula": "SrIr2Ge2", "space_group": "I4/mmm", "share_of_atoms": 0.75, "formation_energy_eV_per_atom": -0.721, "structure_is_from": "the Materials Project"}, {"formula": "SrIr2Sn2", "space_group": "P4/nmm", "share_of_atoms": 0.25, "formation_energy_eV_per_atom": -0.524, "structure_is_from": "OQMD"}], "energy_above_that_mixture_meV_per_atom": 58}, "notes_on_the_results": {"notes": ["No lower state came from starting with parallel or opposed spins."]}, "run_times": {"relaxation_and_ground_state": ["The learned potential PET-MAD, first guess at the structure, which DFT may not use (10 atoms): 16 s on 4 vCPUs (AMD EPYC).", "Our DFT code, r²SCAN single point, 8 runs (10 atoms): from 10 s (192 k-points, light settings) to 29 s (192 k-points, spin-polarised, light settings) on 4 vCPUs (AMD EPYC), summing to 2.4 min.", "Our DFT code, r²SCAN single point, 4 runs (20 atoms, spin-polarised, light settings): from 21 s to 33 s (both of those: 96 k-points) on 16 vCPUs (AMD EPYC), summing to 98 s.", "Our DFT code, r²SCAN relaxation (10 atoms, 196 k-points, 5 steps): 29 s on 4 vCPUs (AMD EPYC).", "Our DFT code, r²SCAN single point with band energies (10 atoms, 256 k-points, bands at 115 k-points): 18 s on 16 vCPUs (AMD EPYC).", "Our DFT code, r²SCAN single point with density of states (10 atoms, 147 k-points, 1,176-point k-mesh for the density of states): 15 s on 16 vCPUs (AMD EPYC).", "Our DFT code, r²SCAN+SOC single point with density of states (10 atoms, 147 k-points, 1,176-point k-mesh for the density of states): 50 s on 16 vCPUs (AMD EPYC).", "Together these used 61 vCPU-minutes."]}}